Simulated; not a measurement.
{"step": "AlCl3* → AlCl2* + Cl*", "covered_by": "acac*, 4 in the cell, or 2.4 a nm²", "abbreviations": {"acac": "acetylacetonate, C5H7O2"}, "face": "NiAl(110)", "about": "Part of a network of reactions for the thermal atomic layer deposition of NiAl on itself. The slab was cut from the crystal at rev-vdW-DF2's lattice (a = 2.881 Å), and is 6.2 Å thick, with its lowest 50% of atoms held and Al and Ni outermost. In rev-vdW-DF2 it had the lowest surface energy of 8 endings of 5 low-index faces that aren't polar, each in its smallest cell, at chemical potentials midway between those of the film's equilibria with its two neighbouring solids. In rev-vdW-DF2's tests of this slab with Cl, CO and an adatom, a finer k-mesh than the energies' moved an energy of adsorption by up to 0.02 eV (1.2%), a wider cell (where the site was the same) by 0.01 eV (1.1%), and more held layers by 0.04 eV (2.9%), where the percentages are of those energies' mean size.", "method": "Plane-wave PAW DFT in our DFT code. rev-vdW-DF2 made the structures and vibrations, from starts that learned potentials proposed, and r²SCAN+rVV10, optB88-vdW and RPBE are single points on those structures. optB88-vdW is close kin to rev-vdW-DF2, so their agreement shows little. RPBE has no dispersion, so it binds large fragments too weakly, to the slab and to each other. A star marks what is adsorbed. Energies are electronic, with no zero-point energy unless they say so. PET-MAD ran with D3 dispersion. The slab is Al56Ni56, with its lowest 56 atoms held, in a cell of 1.64 nm² by 25 Å, with a dipole correction. Its k-mesh is 2×2 shifted for structures and 3×3 for energies, which are extrapolated from a Gaussian smearing of 0.2 eV. Each energy had a search for lower electronic states. rev-vdW-DF2's also tested for a magnet, and the other methods have spin only where it found one. In a bond or a structure the slab's atoms are marked (s) and the layer's (l), and z is from the slab's highest atom under the layer alone. Atoms count as bonded within 1.22 times the sum of their covalent radii plus 0.1 Å, and hollows of different stacking aren't told apart. Wavenumbers are with the slab held still, so by the reduced mass the stretch of a bond to one of its atoms is too low, by up to about half where that atom is much the lighter. The layer is held still too, so the stretch of a heavy atom's bond to one of its light atoms can be several times too low. The layer's copies are spectators, and whatever the equation names is added to them. Every structure has that same count, which stay whole on the slab but are arranged anew, and its energy is taken against the layer alone, as its own search arranged it, which needn't be the lowest way. What is added can squeeze the spectators into the rest of a small cell, which can cost more than on a wide face at this coverage. Only a metal atom that is added, bare or in a complex, may bond to spectators, and not if one of its ligands is their like. Any other bond to one counts as another species, and so as another step. Whether such a layer would form, or last at a process's temperature, isn't tested here. Each reactant and product is at its lowest found, in a cell of its own with the whole layer. But AlCl3* was sought by landing the free molecule, so a lower form may lie behind a barrier. A path may pass through such a form, and the values still count from the given one.", "the_layer_alone_in_rev-vdW-DF2": {"copies_by_their_bonds": {"O to 1 Al (×2)": 4}}, "search": "The learned potential PET-MAD began 18 scans and 40 guesses with the bonds half made, tried tops in 64 further arrangements of the spectators, and refined the lowest. DFT tried 2 of its lowest paths, and a lower one may exist. Moves between sites, of the spectators too, are taken to be faster than the step.", "known_errors": ["Against 15 barriers of small molecules on Ru, Rh, Ir and NiAl, derived from measurements (three are those of functionals that match molecular beams, one of them RPBE), the mean absolute error was 0.41 eV (46% of the mean size) in rev-vdW-DF2, 0.50 (55%) in r²SCAN+rVV10, 0.35 (39%) in optB88-vdW and 0.16 (18%) in RPBE. On average rev-vdW-DF2 put the 7 from the gas 0.56 eV (77%) too low, the 5 splittings on the surface 0.29 eV (31%) too low and the 3 recombinations 0.28 eV (22%) too high. In rev-vdW-DF2, 29 differences between them of over 0.2 eV (0.87 on average) were 58% off, and 86% had the right sign. So rev-vdW-DF2 missed our pass mark (0.2 eV and 25%, with differences under 50% off and 85% right in sign). RPBE met it. Trends between faces are barely tested. No measured case had a halogen, a precursor or a large ligand, or was on Mo or a silicide.", "In all 26 whole reactions that were checked against tabulated enthalpies (of metal halides, carbonyls and RuO₄), all four methods put the way from the gaseous precursor to the film too far uphill, by a mean 1.6 to 1.9 eV a molecule (47% to 57% of the mean size). Their spread doesn't show this error, and how it's shared among the steps is unknown.", "That check is of clean faces. Among spectators only two values were checked, water's binding among O on Ru and CO's barrier to burning among O on Rh (with 0.44 of a layer, against the measured 0.5), and the mean absolute error was 0.18 eV (20% of the mean size) in rev-vdW-DF2, 0.33 (37%) in r²SCAN+rVV10, 0.18 (21%) in optB88-vdW and 0.27 (30%) in RPBE. These are too few for a pass.", "A lower arrangement may exist. A fragment that is no step's reactant has seldom had such a start.", "Of 161 random states and tops on covered faces, a search twice as long from another seed found one lower by over 0.1 eV for 29 (18%), by 1.12 eV at most, and only a higher one for 25. It found one for 1 of the 2 that had none.", "In 14 random cases with no spin in the narrower cells, VASP's r²SCAN+rVV10 gave the saddles' heights over their two ends within 0.008 eV of this program's on average (1.0% of their mean size), and 0.04 eV at worst."], "outcome": "The top is a saddle that was converged on DFT's forces, with a negative curvature along its mode. DFT relaxations from its two sides gave the structures before and after it. Those could stop at 0.05 eV/Å, so either may be a shelf and no true minimum.", "top_above_the_reactants_eV": {"covered": {"rev-vdW-DF2": 0.18, "r²SCAN+rVV10": 0.13, "optB88-vdW": 0.25, "RPBE": 0.35, "range": "0.22 eV, 97% of their mean size (0.12 eV without RPBE)"}, "clean": {"rev-vdW-DF2": 0.35, "r²SCAN+rVV10": 0.31, "optB88-vdW": 0.4, "RPBE": 0.47}}, "top_above_the_free_molecule_eV": {"covered": {"rev-vdW-DF2": -1.55, "r²SCAN+rVV10": -1.79, "optB88-vdW": -1.64, "RPBE": 0.28, "range": "2.07 eV, 157% of their mean size (0.24 eV without RPBE)", "signs": "differ, but only by RPBE's"}, "clean": {"rev-vdW-DF2": -1.34, "r²SCAN+rVV10": -1.52, "optB88-vdW": -1.33, "RPBE": -0.32}}, "rise_of_the_top_from_the_clean_face_eV": {"rev-vdW-DF2": -0.22, "r²SCAN+rVV10": -0.27, "optB88-vdW": -0.31, "RPBE": 0.6, "range": "0.91 eV, 260% of their mean size (0.09 eV without RPBE)", "signs": "differ, but only by RPBE's"}, "entrance": "PET-MAD pressed the molecule through the layer onto the slab and lifted it off in several ways, and DFT relaxed only the highest point of the lowest one or two, with the height of its centre held and springs that keep its bonds from stretching far, which can raise it. A point whose layer then moved by over 0.8 Å is passed over, so the easiest way in may be lower. It lay 6.4 Å from the slab, and at -0.37 eV against the free molecule in rev-vdW-DF2. So no clear barrier over the gas was seen, but the potential may hide one further in. The layer moved by up to 0.6 Å in that relaxation, so a point further in may lie higher.", "rates": {"about": "By transition-state theory, at kT/h over the highest in free energy of the top and the two sides, with no tunnelling, diffusion or count of equivalent paths. Where two fragments meet, a constant is per site, and is to be multiplied by both coverages. The adsorbate's atoms vibrate harmonically on a rigid slab, with imaginary modes and those under 50 cm⁻¹ raised to that, which understates the entropy of what is loosely bound. They leave out the layer's own vibrations and the entropy of its arrangements. The products apart have no energy here, so no rise to them is counted.", "°C": [200, 300, 400], "forward": {"rev-vdW-DF2_zero_point_change_to_the_top_eV": 0.0, "rev-vdW-DF2_prefactor_over_the_top_at_300_°C_per_s": "1.1e+12", "log10_rate_constant_per_s": {"rev-vdW-DF2": [10.2, 10.5, 10.7], "r²SCAN+rVV10": [10.7, 10.9, 11.1], "optB88-vdW": [9.4, 9.9, 10.2], "RPBE": [8.4, 9.0, 9.5], "range": [2.3, 1.9, 1.6], "range_without_RPBE": [1.3, 1.0, 0.9]}}, "from_the_gas": {"about": "Of an ideal gas that is trapped at every collision, and then either leaves or takes this step, on 15 sites a nm². It assumes a free way to where the path begins, which may be a ready hole in the layer, so the real chance may be orders of magnitude lower.", "collisions_per_site_and_s_at_10_Pa": [7000.0, 6400.0, 5900.0], "log10_chance_per_collision_if_the_way_in_is_free": {"rev-vdW-DF2": [0.0, 0.0, 0.0], "r²SCAN+rVV10": [0.0, 0.0, 0.0], "optB88-vdW": [0.0, 0.0, 0.0], "RPBE": [-8.2, -7.5, -7.0], "range": [8.2, 7.5, 7.0], "range_without_RPBE": [0.0, 0.0, 0.0]}}}, "in_rev-vdW-DF2": {"apart": {"AlCl3*": "Al to 1 Al and 1 Ni; Cl to 1 Al"}, "along_the_path": {"before": {"eV_against_the_top_on_the_structures_mesh": -0.19, "parting_Al1–Cl2_Å": 2.35, "bonded": "Al to 1 Al and 1 Ni; Cl to 1 Al"}, "top": {"eV_against_the_top_on_the_structures_mesh": 0.0, "parting_Al1–Cl2_Å": 2.34, "bonded": "Al to 2 Al and 2 Ni; Cl to 1 Al; Cl to 1 Ni"}, "after": {"eV_against_the_top_on_the_structures_mesh": -0.44, "parting_Al1–Cl2_Å": 3.69, "bonded": "Al to 2 Al and 1 Ni; Cl to 1 Al and 1 Ni; Al to a spectator's O"}}, "at_the_top": {"bonds_to_the_slab_Å": {"Al1–Ni(s)": [2.38, 2.94], "Al1–Al(s)": [2.94, 3.06], "Cl2–Al(s)": [2.55], "Cl3–Ni(s)": [2.53]}, "own_bonds_Å": {"Al1–Cl2": 2.34, "Al1–Cl3": 2.26, "Al1–Cl4": 2.18}, "bader_charge_e": -0.28, "bader_charges_e": {"Al1": 2.1, "Cl2": -0.83, "Cl3": -0.74, "Cl4": -0.81}, "work_function_eV": {"the_layer_alone": 3.18, "with_it": 3.57}, "wavenumbers_cm-1": "54 74 88 95 113 120 156 163 221 285 352 452", "to_the_nearest_spectators_Å": ["Al1–O(l) 2.56", "Cl4–H(l) 2.87", "Cl3–H(l) 2.90"], "structure_Å": "Al1 0.00 0.00 1.84; Cl2 1.51 -1.77 2.16; Cl3 -1.72 -1.42 2.20; Cl4 0.39 0.99 3.74; Al(s) 0.70 -1.95 -0.25; Al(s) -1.75 1.55 -0.12; Ni(s) 0.56 0.60 -0.39; Ni(s) -1.69 -1.09 -0.31; O(l) -2.04 1.55 1.70; H(l) 2.90 2.04 2.83; H(l) -4.24 -2.77 2.69"}}, "notes": ["Some of the clean face's values are from a cell of another width."], "doubts": ["Some of these results are doubtful; see the notes after them."], "notes_on_the_results": {"doubts": ["On a rigid slab the saddle has no imaginary mode, so its lowest one is left out of the rates."]}, "run_times": ["a search for a fragment's layers with the learned potential PET-MAD (224 atoms): 5,037 s on 16 vCPUs (AMD EPYC).", "anneals by molecular dynamics, and relaxations with a learned potential, and not DFT (168 atoms): 86 s on one shared H100.", "relaxations with a learned potential, and not DFT (168 atoms): 3 s on one shared H100.", "rev-vdW-DF2 relaxation of a slab in our DFT code, 4 runs (168 atoms): 335 to 505 s each on 16 vCPUs (AMD EPYC).", "rev-vdW-DF2 single point on a slab in our DFT code, with a search for lower electronic states, 4 runs (168 to 172 atoms): 97 to 1,353 s each on 16 vCPUs (AMD EPYC, Intel Xeon).", "a search for a fragment's poses with the learned potential PET-MAD (116 atoms): 1,309 s on 16 vCPUs (Intel Xeon).", "a search for a step's saddles with the learned potential PET-MAD, 2 runs (116 to 172 atoms): 1,038 to 4,343 s each on 16 vCPUs (AMD EPYC, Intel Xeon).", "a search for a fragment's poses among spectators with the learned potential PET-MAD (172 atoms): 3,427 s on 16 vCPUs (Intel Xeon).", "rev-vdW-DF2 search for a saddle and its ends in our DFT code, with the learned potential PET-MAD choosing the steps (172 atoms): 7,823 s on 16 vCPUs (Intel Xeon).", "r²SCAN+rVV10 single point on a slab in our DFT code, with a search for lower electronic states, 2 runs (168 to 172 atoms): 484 to 610 s each on 16 vCPUs (Intel Xeon).", "optB88-vdW single point on a slab in our DFT code, with a search for lower electronic states, 2 runs (168 to 172 atoms): 259 to 328 s each on 16 vCPUs (Intel Xeon).", "RPBE single point on a slab in our DFT code, with a search for lower electronic states, 2 runs (168 to 172 atoms): 62 to 80 s each on 16 vCPUs (AMD EPYC).", "rev-vdW-DF2 force constants of an adsorbate by finite differences in our DFT code (172 atoms): 572 s on 16 vCPUs (AMD EPYC)."]}